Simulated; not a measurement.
{"formula": "Sr2Ca5Sn3N2", "space_group": "Cmmm", "property": "Mössbauer parameters", "of": {"nucleus": "119Sn"}, "method": {"name": "r²SCAN", "program": "dft", "known_error": "In our tests its isomer shifts missed 27 measured ones by 0.12 mm/s on average, and its splittings were typically a quarter off, and too large for tin(II)."}, "notes": ["The parameters are for atoms at rest. Velocities are for the γ ray of 23.87 keV. The splitting has the sign of eQVzz, for the excited level's tabulated quadrupole moment Q of −132 mb (Stone, IAEA, INDC(NDS)-0833, 2021). A site's number counts its element's sites in the structure's order.", "The isomer shift is against CaSnO₃ or SnO₂, from the density at the nucleus by a straight line that is fitted to the measured shifts of 27 sites. How well it ranks similar crystals hasn't been tested.", "Spin–orbit coupling is left out, which can move the gradients at and beside Sn. In our tests it moved some heavy elements' by next to nothing, and Bi's in Bi₂Se₃ by over half.", "Where the asymmetry is near 1, the signs and Vzz's axis say little."], "values": {"sites": {"Sn1": {"isomer_shift_mm_per_s": 1.68, "quadrupole_splitting_mm_per_s": -0.37, "Vzz_1e21_V_per_m2": 3.98, "asymmetry": 0.91, "Vzz_axis": "along b"}, "Sn2": {"isomer_shift_mm_per_s": 2.06, "quadrupole_splitting_mm_per_s": 2.56, "Vzz_1e21_V_per_m2": -30.6, "asymmetry": 0.24, "Vzz_axis": "along c"}}, "mean_isomer_shift_mm_per_s": 1.93}, "structure": {"cell": {"a": 4.863, "b": 25.144, "c": 5.018}, "sites": [["Sr", "4i", 0, 0.1955, 0], ["Ca", "2a", 0, 0, 0], ["Ca", "4i", 0, 0.4072, 0], ["Ca", "4j", 0, 0.0897, 0.5], ["Sn", "2c", 0.5, 0, 0.5], ["Sn", "4j", 0, 0.2909, 0.5], ["N", "4i", 0, 0.0981, 0]], "relaxed_in": "r²SCAN", "starting_structure": "a calculated one from the Open Quantum Materials Database"}, "ground_state": {"method": "r²SCAN", "program": "dft", "energy_above_hull_meV_per_atom": 6, "magnetic_order": "none"}, "notes_on_the_results": {"notes": ["By Löwdin's projections, Sn1's valence shell holds 1.39 s and 3.65 p electrons, of which the p orbital along the axis of Vzz holds 1.21 electrons, and the two across it 1.22 each on average; Sn2's valence shell holds 1.39 s and 2.94 p electrons, of which the p orbital along the axis of Vzz holds 1.24 electrons, and the two across it 0.85 each on average. These counts move charge from anions to cations, so they compare only between sites with like neighbours, and to about 0.03 electron. In our tests such counts followed large changes of a gradient, but not always those of about 10%. In a few test crystals an s electron was worth about +3.6 mm/s of shift, and a p electron −0.4."]}, "run_times": {"this_property": ["r²SCAN single point with electric field gradients (12 atoms, 640 k-points): 16 s on 16 vCPUs (AMD EPYC).", "r²SCAN single point with electric field gradients (12 atoms, 280 k-points): 33 s on 4 vCPUs (AMD EPYC).", "r²SCAN single point (12 atoms, 280 k-points): 46 s on 4 vCPUs (AMD EPYC).", "Together these used 9.5 vCPU-minutes."]}}